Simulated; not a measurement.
{"formula": "RhBi2", "space_group": "P-1", "property": "relaxed structure and formation energy", "method": {"name": "r²SCAN+rVV10", "program": "dft", "known_error": "On layered crystals in our tests, it missed measured formation enthalpies by 0.08 eV per atom and volumes by 1.9% on average. Its competing phases and elements may have used one too. Put on one zero, their energies agreed within 0.13 meV per atom in nine of ten, but about one magnetic run in fifty ended in another state."}, "notes": ["The values with spin–orbit coupling rest on a further run, with no atom moved. All the others leave it out. In our tests on four compounds of Pb, formation energies lay 0.12 eV per atom below measured enthalpies on average without the coupling, and 0.03 below with it.", "The hull is built from a list of measured and predicted phases of these elements, in the same method. Most of those were relaxed by a learned potential and then loosely by DFT, which in a few left the potential's cell as it was.", "In our tests the cohesive energies of 22 transition metals missed by 0.4 eV per atom on average, and a compound carries its elements' errors in proportion.", "Without spin–orbit coupling, which lowers free atoms of Tl, Pb, Bi and Po, the cohesive energy is too high.", "The states at the Fermi level are averaged over about 0.1 eV.", "A label such as Rh1 counts that element's sites, in the structure's order.", "The formation energy is relative to fcc Rh and rhombohedral Bi.", "A real form can lie above another if it is made at high pressure or temperature. DFT can also misrank two forms, as r²SCAN puts rutile above anatase, and hcp Co above bcc."], "values": {"formation_energy_eV_per_atom": -0.213, "energy_above_hull_meV_per_atom": 20, "cohesive_energy_eV_per_atom": 3.85, "band_gap_eV": 0.0, "states_at_fermi_level_per_eV_per_atom": 0.18, "unenhanced_sommerfeld_coefficient_mJ_per_K2_per_mol_of_atoms": 0.42, "density_g_per_cm3": 11.34, "volume_Å3_per_atom": 25.43, "magnetic_order": "none", "formation_energy_with_spin_orbit_eV_per_atom": -0.149, "band_gap_with_spin_orbit_eV": 0.0, "states_at_fermi_level_with_spin_orbit_per_eV_per_atom": 0.2, "dimensions_of_bonding": 2, "is_polar": false, "nearest_neighbours_Å": {"Rh–Bi": 2.71}, "neighbours": {"Rh1": "7 Bi at 2.71 to 2.86 Å and 2 Rh at 2.88 and 3.13 Å", "Rh2": "7 Bi at 2.71 to 2.85 Å and 2 Rh at 2.92 and 3.13 Å", "Bi1": "3 Rh (1 at 2.82 and 2 at 2.85 Å) and 4 Bi at 3.27 to 3.49 Å", "Bi2": "3 Rh (2 at 2.71 and 1 at 2.83 Å)", "Bi3": "4 Rh at 2.78 to 2.84 Å and 1 Bi at 3.27 Å", "Bi4": "4 Rh at 2.78 to 2.86 Å and 2 Bi at 3.27 Å"}, "lowest_mixture_of_other_formulas": [{"formula": "RhBi3", "space_group": "Im-3", "share_of_atoms": 0.667, "formation_energy_eV_per_atom": -0.173, "structure_is_by_analogy": true}, {"formula": "RhBi", "space_group": "P6_3/mmc", "share_of_atoms": 0.333, "formation_energy_eV_per_atom": -0.202, "structure_is_from": "the Materials Project"}], "energy_above_that_mixture_meV_per_atom": -30}, "measured": ["Measured at 293 K: a = 6.743 Å, b = 7.030 Å, c = 7.067 Å, α = 104.76°, β = 100.73° and γ = 105.79° (Ruck, Acta Crystallographica B, 1996; COD 2101560). The relaxed volume is 1.8% larger. In the measured cell, the relaxed fractional coordinates put every atom within 0.05 Å of its measured place.", "The measured topological class is that of a weak topological insulator (quoted by Zhang et al., arXiv:2207.06942, 2022).", "Measured on RhBi2 (phase not stated): band gap 0 eV (a metal, no gap).", "Measured on RhBi2 (arsenopyrite, P21/c): density 11.79 g/cm³ (298 K).", "Measured on RhBi2 (α, P21/c): density 11.86 g/cm³ (pycnometric).", "Measured on RhBi2 (α, P21/c): density 11.94 g/cm³ (X-ray).", "Measured on Bi2Rh (P21/c): volume 24.14 Å³/atom (diffraction)."], "structure": {"cell": {"a": 6.799, "b": 7.055, "c": 7.086, "alpha": 104.74, "beta": 100.06, "gamma": 105.83}, "sites": [["Rh", "2i", 0.0423, 0.0385, 0.2149], ["Rh", "2i", 0.0436, 0.5959, 0.2177], ["Bi", "2i", 0.2186, 0.4349, 0.5116], ["Bi", "2i", 0.2378, 0.951, 0.5329], ["Bi", "2i", 0.2475, 0.8103, 0.9894], ["Bi", "2i", 0.2615, 0.3328, 0.0461]], "relaxed_in": "r²SCAN+rVV10", "before_relaxation": {"source": "a measured one from the Crystallography Open Database", "space_group": "P-1", "cell": {"a": 6.743, "b": 7.03, "c": 7.067, "alpha": 104.76, "beta": 100.73, "gamma": 105.79}, "sites": [["Rh", "2i", 0.0426, 0.0381, 0.2155], ["Rh", "2i", 0.0435, 0.5961, 0.2185], ["Bi", "2i", 0.2236, 0.4368, 0.516], ["Bi", "2i", 0.2434, 0.9543, 0.5382], ["Bi", "2i", 0.2528, 0.8117, 0.9922], ["Bi", "2i", 0.2679, 0.3342, 0.0474]]}}, "notes_on_the_results": {"notes": ["DFT reaches this structure both by itself and after a learned potential has taken the relaxation's first steps. No distortion of lower symmetry was looked for, except any that an order of spins or orbitals brings, so the crystal may be unstable against one.", "The strongest bonds, judged by their lengths, form layers, and the shortest contact between those is Bi–Bi at 3.58 Å.", "The crystal lies 20 meV per atom above another structure of this formula, a measured one (COD 1540264) in space group P2_1/c. That structure has a formation energy of −0.232 eV per atom and 24.4 Å³ per atom, and is listed with 12 atoms in its primitive cell. On its own mesh of k-points, that structure's gap is zero in r²SCAN+rVV10.", "No lower state came from starting with parallel spins.", "It has no gap, as the valence and conduction bands overlap, by at least 0.62 eV.", "With spin–orbit coupling it has no gap, as the valence and conduction bands overlap by at least 0.49 eV. Without it there is none, as they overlap by at least 0.62 eV. The two overlaps come from different k-points, so a change in them needn't all be the coupling's."]}, "run_times": {"relaxation_and_ground_state": ["The learned potential PET-MAD, first guess at the structure, which DFT may not use (12 atoms): 10 s on 4 vCPUs (Intel Xeon).", "r²SCAN+rVV10 single point, 5 runs (12 atoms): from 8 s (36 k-points, spin-polarised) to 17 s (120 k-points, spin-polarised, light settings) on 16 vCPUs (AMD EPYC), summing to 59 s.", "r²SCAN+rVV10 relaxation, 5 runs (12 atoms): from 12 s (48 k-points, 4 steps) to 48 s (150 k-points, 8 steps) on 16 vCPUs (AMD EPYC), summing to 2.3 min.", "r²SCAN+rVV10 single point with band energies, 3 runs (12 atoms, 180 k-points): from 20 s (bands at 52 k-points) to 37 s (bands at 388 k-points) on 16 vCPUs (AMD EPYC), summing to 77 s.", "r²SCAN+rVV10 single point with density of states (12 atoms, 64 k-points, 512-point k-mesh for the density of states): 16 s on 16 vCPUs (AMD EPYC).", "r²SCAN+rVV10+SOC single point with density of states (12 atoms, 64 k-points, 512-point k-mesh for the density of states): 90 s on 16 vCPUs (AMD EPYC).", "r²SCAN+rVV10+SOC single point with band energies (12 atoms, 64 k-points, bands at 16 k-points): 28 s on 16 vCPUs (AMD EPYC).", "Together these used 1.8 vCPU-hours."]}}